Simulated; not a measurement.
{"formula": "LaPtCuIn2", "space_group": "P4/nmm", "property": "orbital make-up of the electronic states", "method": {"name": "r²SCAN, with Löwdin's projections of the states", "program": "our DFT code", "known_error": "In our tests on 61 crystals, our DFT code and VASP agreed within 0.05 eV on a centre and 1 point on a share nine times in ten, but another choice of orbitals often changes a share by 10 to 60% of itself, and typically moves a centre by 0.1 eV, or by 0.3 for an early metal's d and 0.7 for a metal's p."}, "notes": ["Our DFT code projects the states on free atoms' orbitals, made orthogonal by Löwdin's method, and our own script averages over energy, so counts and shares are approximate.", "A shell's centre is the mean energy of the middle 80% of its filled states, over all its element's atoms, and its marks are the means around their 10% and 90% points. Its count includes its share of the bonds, so a formally empty shell has one too.", "Energies are from the Fermi level, and states are counted down to −12 eV, or −17 for La 5d, In 5s and In 5p. A shell may have gaps between its marks, so its centre is a mean and needn't be a level. Weight in a distant band can pull a mark far out, and the centre too.", "Densities of states are of both spins, and are converged to about 5%, except beside narrow peaks and in dips. Those at the Fermi level are averaged over about 0.1 eV, so beside a steep edge they take in its tail.", "The rest of the states lies in shells that aren't named, such as most elements' outer s, or in no orbital, as between the atoms. Most metals' empty p shells aren't projected on, so their neighbours' counts and shares take in part of that weight.", "The d shell of La is wide enough to take in part of the neighbours' states, so its weight in the filled states and at the Fermi level can be too high.", "The f shell of La is empty in the free atom, so its count is mixed in from other states, and its weight in the filled states and at the Fermi level depends much on the projection.", "These states are calculated without spin–orbit coupling, which would split In 5p and Pt 5d."], "structure": {"origin_choice": 2, "cell": {"a": 4.524, "c": 10.874}, "sites": [["La", "2c", 0.25, 0.25, 0.2455], ["Pt", "2c", 0.25, 0.25, 0.6411], ["Cu", "2a", 0.75, 0.25, 0], ["In", "2b", 0.75, 0.25, 0.5], ["In", "2c", 0.25, 0.25, 0.8844]], "relaxed_in": "r²SCAN", "starting_structure": "a calculated one from the Open Quantum Materials Database"}, "values": {"filled_shells": {"La 5d": {"electrons_per_atom": 2.0, "centre_eV": -2.23, "lower_mark_eV": -6.1, "upper_mark_eV": -0.2}, "La 4f": {"electrons_per_atom": 0.2, "centre_eV": -1.58, "lower_mark_eV": -4.0, "upper_mark_eV": -0.1}, "Pt 5d": {"electrons_per_atom": 9.0, "centre_eV": -3.19, "lower_mark_eV": -4.3, "upper_mark_eV": -2.0}, "Cu 3d": {"electrons_per_atom": 9.7, "centre_eV": -3.01, "lower_mark_eV": -3.6, "upper_mark_eV": -2.5}, "In 5s": {"electrons_per_atom": 1.2, "centre_eV": -5.8, "lower_mark_eV": -8.1, "upper_mark_eV": -1.4}, "In 5p": {"electrons_per_atom": 2.2, "centre_eV": -2.63, "lower_mark_eV": -6.0, "upper_mark_eV": -0.3}}, "states_at_the_fermi_level_per_eV_per_atom": 0.72, "mean_states_per_eV_per_atom_in_ranges_from_the_fermi_level": {"−1.5 to 0 eV": 0.53, "−0.3 to 0 eV": 0.69, "0 to 0.3 eV": 0.58, "0 to 1.5 eV": 0.46}, "shares_at_the_fermi_level_percent": {"In 5p": 40, "La 5d": 33, "Pt 5d": 9, "Cu 3d": 4, "In 5s": 3, "La 4f": 3, "the rest": 8}, "states_at_the_fermi_level_per_eV_per_atom_of_its_element": {"La 5d": 1.18, "La 4f": 0.12, "Pt 5d": 0.33, "Cu 3d": 0.13, "In 5s": 0.062, "In 5p": 0.72}}, "ground_state": {"method": "r²SCAN", "program": "our DFT code", "energy_above_hull_meV_per_atom": 73, "magnetic_order": "none"}, "notes_on_the_results": {"notes": ["Within 1.5 eV of the Fermi level the density of states, per eV and atom and averaged over about 0.1 eV, is highest (0.72) at the Fermi level. Within 1.5 eV of the Fermi level it is lowest (0.33) at the lower end of that range."]}, "run_times": {"this_property": ["Our DFT code, r²SCAN single point with density of states (10 atoms, 256 k-points, 1,350-point k-mesh for the density of states): 41 s on 16 vCPUs (Intel Xeon)."]}}